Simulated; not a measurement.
{"formula": "MgSiAsP", "space_group": "Cc", "property": "second-order optical susceptibility", "method": {"name": "r²SCAN perturbation theory to third order, for the electrons at low frequency with the ions held", "program": "The DFT code, with our own scripts for the figures over directions", "known_error": "The error of these figures isn't known, since our tests against measurement counted no such run."}, "notes": ["The response has local fields but no excitons, and keeps r²SCAN's own gap, which is about 1.5 eV on its k-mesh, though a mesh can miss the band edges.", "The remaining notes are on the crystal's structure and ground state.", "The gap in r²SCAN is typically 20 to 30% too narrow, by our tests."], "caution": "Some of these results are doubtful; see the notes after them.", "structure": {"cell": {"a": 8.232, "b": 8.231, "c": 6.595, "beta": 127.79}, "sites": [["Mg", "4a", 0, 0.1316, 0], ["Si", "4a", 0.0119, 0.3803, 0.4997], ["As", "4a", 0.152, 0.1431, 0.7497], ["P", "4a", 0.1127, 0.3967, 0.2502]], "relaxed_in": "r²SCAN", "starting_structure": "a calculated one from the Open Quantum Materials Database"}, "values": {"powder_d_pm_per_V": null, "largest_d_with_pump_and_harmonic_polarised_alike_pm_per_V": null}, "ground_state": {"method": "r²SCAN", "program": "dft", "energy_above_hull_meV_per_atom": 2, "magnetic_order": "none"}, "notes_on_the_results": {"notes": ["This run failed a check, so its figures are only in these notes, as calculated, and aren't given as values. The program's own bound on the numerical error of its third-order response, in r²SCAN, stayed over a quarter of the largest entry on the meshes that were tried.", "d = χ⁽²⁾/2 in pm/V, with x along a, y along b and z normal to both: d₃₂ = +48.6, d₃₁ = −48.1, d₁₃ = −4.68, d₁₂ = −3.18, d₁₁ = +2.17, d₃₃ = −0.09, and symmetry gives the rest.", "Kurtz and Perry's root mean square over orientations, as for a powder, is 41.0 pm/V. With the pump and its harmonic polarised alike, d reaches 58.4 pm/V, at θ = 53° from z and φ = 0° from x.", "The electrons' refractive index at low frequency is 2.846 for light polarised at θ = 87° from z and φ = 180° from x; 2.850 along b; 2.909 at θ = 3° from z and φ = 0° from x (x lies along a, and z is normal to a and b). Miller's ratio, the powder's d over the cube of the mean susceptibility of 7.23, is 0.109 pm/V.", "The k-points, the basis and the real-space grids leave an error of up to about 44% of the largest entry of χ⁽²⁾. That is the program's own bound, whose part from the k-points was 2 to 25 times the true error in our tests."]}, "run_times": {"this_property": ["r²SCAN DFPT Raman tensors and χ⁽²⁾ with their ground state, 2 runs (8 atoms, 6×6×6 k-mesh for the field's response in a reduced basis): 6.2 min (4×4×4 k-mesh) and 9.5 min (180 k-points) on 16 vCPUs (AMD EPYC)."]}}